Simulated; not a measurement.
{"formula": "La6RhPd5", "space_group": "Immm", "property": "orbital make-up of the electronic states", "method": {"name": "r²SCAN, with Löwdin's projections of the states", "program": "our DFT code", "known_error": "In our tests on 61 crystals, our DFT code and VASP agreed within 0.05 eV on a centre and 1 point on a share nine times in ten, but another choice of orbitals often changes a share by 10 to 60% of itself, and typically moves a centre by 0.1 eV, or by 0.3 for an early metal's d and 0.7 for a metal's p."}, "notes": ["Our DFT code projects the states on free atoms' orbitals, made orthogonal by Löwdin's method, and our own script averages over energy, so counts and shares are approximate.", "A shell's centre is the mean energy of the middle 80% of its filled states, over all its element's atoms, and its marks are the means around their 10% and 90% points. Its count includes its share of the bonds, so a formally empty shell has one too.", "Energies are from the Fermi level, and states are counted down to −12 eV, or −17 for La 5d. A shell may have gaps between its marks, so its centre is a mean and needn't be a level. Weight in a distant band can pull a mark far out, and the centre too.", "Densities of states are of both spins, and are converged to about 5%, except beside narrow peaks and in dips. Those at the Fermi level are averaged over about 0.1 eV, so beside a steep edge they take in its tail.", "The rest of the states lies in shells that aren't named, such as most elements' outer s, or in no orbital, as between the atoms. Most metals' empty p shells aren't projected on, so their neighbours' counts and shares take in part of that weight.", "The d shell of La is wide enough to take in part of the neighbours' states, so its weight in the filled states and at the Fermi level can be too high.", "The f shell of La is empty in the free atom, so its count is mixed in from other states, and its weight in the filled states and at the Fermi level depends much on the projection."], "values": {"filled_shells": {"La 5d": {"electrons_per_atom": 2.1, "centre_eV": -2.41, "lower_mark_eV": -4.0, "upper_mark_eV": -0.3}, "La 4f": {"electrons_per_atom": 0.2, "centre_eV": -2.19, "lower_mark_eV": -3.7, "upper_mark_eV": -0.3}, "Rh 4d": {"electrons_per_atom": 8.4, "centre_eV": -2.36, "lower_mark_eV": -3.3, "upper_mark_eV": -1.5}, "Pd 4d": {"electrons_per_atom": 9.2, "centre_eV": -3.3, "lower_mark_eV": -3.9, "upper_mark_eV": -2.4}}, "states_at_the_fermi_level_per_eV_per_atom": 0.71, "mean_states_per_eV_per_atom_in_ranges_from_the_fermi_level": {"−1.5 to 0 eV": 0.47, "−0.3 to 0 eV": 0.59, "0 to 0.3 eV": 0.85, "0 to 1.5 eV": 1.12}, "shares_at_the_fermi_level_percent": {"La 5d": 60, "Pd 4d": 9, "La 4f": 7, "Rh 4d": 3, "the rest": 20}, "states_at_the_fermi_level_per_eV_per_atom_of_its_element": {"La 5d": 0.85, "La 4f": 0.095, "Rh 4d": 0.28, "Pd 4d": 0.16}}, "structure": {"cell": {"a": 5.152, "b": 7.308, "c": 15.523}, "sites": [["La", "4g", 0, 0.2413, 0], ["La", "8l", 0, 0.2543, 0.3378], ["Rh", "2b", 0, 0.5, 0.5], ["Pd", "2c", 0.5, 0.5, 0], ["Pd", "4i", 0, 0, 0.1774], ["Pd", "4j", 0.5, 0, 0.3317]], "relaxed_in": "r²SCAN", "starting_structure": "a calculated one from the Alexandria database"}, "ground_state": {"method": "r²SCAN", "program": "our DFT code", "energy_above_hull_meV_per_atom": 78, "magnetic_order": "none"}, "notes_on_the_results": {"notes": ["Within 1.5 eV of the Fermi level the density of states, per eV and atom and averaged over about 0.1 eV, is highest (1.52) at the upper end of that range. Within 1.5 eV of the Fermi level it is lowest (0.14) at −1.00 eV."]}, "run_times": {"this_property": ["Our DFT code, r²SCAN single point with density of states (12 atoms, 7×7×7 k-mesh, 14×14×14 k-mesh for the density of states): 70 s on 16 vCPUs (AMD EPYC)."]}}